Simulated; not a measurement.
{"formula": "NaLi2CuBr4", "space_group": "I-42m", "property": "point defect", "of": {"defect": "Mg on Li's site"}, "method": {"name": "HSE06 supercell at one k-point, with the atoms held where r²SCAN+rVV10 left them after a search in PBEsol, and corrected for its size", "program": "VASP 6.6.1, with our DFT code for the band gap and the permittivities, and pydefect 0.10.1 for the correction"}, "notes": ["Charges from +1 to −1 were calculated, in a supercell of 48 atoms whose images lie 11.1 Å apart. There, at one mean-value k-point, away from Γ, VASP relaxed eleven defect structures with PBEsol, and then, with r²SCAN+rVV10, the best at each charge that the defect held. A relaxation stops, often at its first step in the second functional, once it is predicted to gain under 4 meV more in the first or 8 meV in the second, and that gain is counted. One that runs out of steps may have up to 50 meV left. The size correction (after Kumagai and Oba) uses a static permittivity of 4.7.", "This Mg has its usual valence at a charge of +1, so at −1 the last electrons may be trapped on the host's atoms beside it, or lie in its own 3s shell. Only the nearest neighbours are listed, so longer bonds may be left out.", "The remaining notes are on the crystal's structure and ground state.", "r²SCAN binds monovalent Cu in halides too weakly against divalent Cu and the metal, by 0.3 to 0.5 eV for each Cu atom in our tests against measurement. So it makes the real CuCl, CuBr and CuI unstable, and halides with less Cu too stable.", "r²SCAN+rVV10 puts Cu's and Ag's filled d levels too high, so such a compound's gap is typically 1 to 2 eV too narrow, and can close."], "caution": "Some of these results are doubtful; see the notes after them.", "structure": {"cell": {"a": 6.039, "c": 11.353}, "sites": [["Na", "2a", 0, 0, 0], ["Li", "4d", 0, 0.5, 0.25], ["Cu", "2b", 0, 0, 0.5], ["Br", "8i", 0.2263, 0.2263, 0.3675]], "relaxed_in": "r²SCAN+rVV10", "starting_structure": "a calculated one from the Alexandria database"}, "values": {"host_band_gap_eV": 4.03, "stable_charges": [1, -1], "further_charges_may_be_stable": true, "transition_levels": [{"charges": "+1/-1", "above_valence_band_eV": 3.25, "below_conduction_band_eV": 0.78}]}, "ground_state": {"method": "r²SCAN+rVV10", "program": "our DFT code", "energy_above_hull_meV_per_atom": 66, "magnetic_order": "none"}, "notes_on_the_results": {"notes": ["VASP then ran HSE06 on three of the defect's structures and on the perfect cell, with the atoms held. Those are the states that were stable in r²SCAN or might become so, and the hybrid hasn't tested any other charge. The valence-band top is the perfect cell's highest level, moved by r²SCAN's step from its k-point to the true top, and the gap of 4.0 eV is HSE06's by our DFT code.", "As the Fermi level rises through the gap, the defect's charge goes from +1 to −1. (+1/−1) lies 3.25 eV above the valence-band top and 0.78 eV below the conduction-band bottom. It takes more than one electron at once, but there the charge 0 lies 0.05 eV higher, so near that a negative U isn't shown.", "Counting from the valence-band top, the study from r²SCAN+rVV10's energies, in the same gap, has (+1/0) at 3.12 eV; (0/−1) at 3.13 eV.", "At a charge of +1, it has 4 Br at 2.52 Å, where Li had 4 Br at 2.53 Å. At a charge of −1, it has 1 Cu at 2.41 Å and 4 Br at 2.69 to 2.89 Å, where Li had 4 Br at 2.53 Å, and lies 0.8 Å off the site, and one Cu atom has moved 1.6 Å towards the defect's site.", "At a charge of −1 at least one starting structure didn't settle, or rearranged the whole cell, and is left out.", "HSE06 often makes so wide a gap too narrow, by a few tenths of an eV or, in the widest, by over 2 eV, so levels may lie further from one edge or both than is given, and one just inside the true gap may be missed."], "on_the_method": {"known_error": "Twenty donors' levels were 0.13 eV from measured ones on average, but the eight deeper than 0.1 eV were 0.3 off and the worst 1.2."}}, "run_times": {"this_property": ["Our DFT code, r²SCAN single point, 2 runs (8 atoms): 10 s (75 k-points) and 13 s (200 k-points) on 4 vCPUs (Intel Xeon).", "Our DFT code, r²SCAN single point with band energies, 3 runs (8 atoms): from 11 s (75 k-points, bands at 3 k-points) to 16 s (75 k-points, bands at 49 k-points) on 4 vCPUs (Intel Xeon), summing to 40 s.", "Our DFT code, HSE06 single point (8 atoms, 75 k-points): 33 s on 16 vCPUs (Intel Xeon).", "Our DFT code, r²SCAN DFPT Γ-point phonons, permittivity and Born charges with their ground state (8 atoms, 75 k-points, further k-points of its own for the field's response): 25 s on 16 vCPUs (Intel Xeon).", "pydefect, finite-size charge corrections, 12 runs: 2 s each on 4 vCPUs (Intel Xeon), summing to 24 s.", "Its runs, timed or not, include those on the perfect crystal, and the semilocal search for the defect's structures."]}}